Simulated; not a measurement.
{"formula": "Pd4CuIn3", "space_group": "P4/mmm", "property": "optical response and colour of a metal", "method": {"name": "r²SCAN", "program": "dft", "known_error": "In our tests on 21 metals, its reflectance near 633 nm missed the measured one by 4 percentage points in the median, but by 19 to 28 in copper, TiN and AuAl₂, and in an earlier test by 38 in VN."}, "notes": ["The spectrum is that of independent particles, without local fields or spin–orbit coupling. The free electrons' damping isn't calculated, but taken as 0.1 eV. The transitions between bands are smeared by 0.1 eV, and their lifetimes, which would smooth peaks and dips, are left out.", "A reflectance is a flat surface's at normal incidence, and the colour is that of its mirror reflection in daylight. They and ε are means over polarisations. The film is free-standing and has that mean ε, and the sunlight is AM1.5G. The sphere is far smaller than the wavelength, and a value for a range is a mean over photon energy.", "The lowest plasmon is taken as the first energy at which ε₁ rises through zero with an ε₂ under 2, or under 5 if that zero is sharp. The strongest peak of energy loss can lie far higher. Over 8 eV ε₁ often grazes zero, so the plasmon can be many eV wide, and another zero could have counted. Its energy hasn't been tested against measurement."], "values": {"unscreened_plasma_energy_of_free_electrons_eV": 6.72, "least_unscreened_plasma_energy_over_polarisations_eV": 6.07, "polarisation_of_plasmon_and_onset": "across c", "lowest_plasmon_eV": 11.62, "interband_onset_eV": null, "reflectance_percent": {"450 nm": 44, "550 nm": 57, "633 nm": 69, "650 nm": 71}, "permittivity_at_633_nm": {"ε1": -9.3, "ε2": 8.2}, "interband_ε2": {"0.5 eV": 26, "0.75 eV": 56, "1 eV": 19, "1.25 eV": 17, "1.5 eV": 12, "2 eV": 7.5, "3 eV": 7.1, "5 eV": 7.1}, "plasmonic_quality_−ε1/ε2_at_633_nm": 1.1, "colour_CIELAB": {"L*": 80, "a*": 6, "b*": 13, "C*": 15}, "sunlight_absorbed_by_an_opaque_piece_percent": 30, "daylight_through_a_10_nm_film_percent": 46, "width_of_hyperbolic_range_eV": 0.0, "absorption_of_a_small_sphere_in_water_um2_per_um3": {"400 to 700 nm": 31, "700 to 1350 nm": 3.7}, "mean_interband_ε2_from_800_to_2500_nm": 27}, "structure": {"cell": {"a": 3.227, "c": 12.555}, "sites": [["Pd", "2g", 0, 0, 0.1107], ["Pd", "2g", 0, 0, 0.3657], ["Cu", "1c", 0.5, 0.5, 0], ["In", "1d", 0.5, 0.5, 0.5], ["In", "2h", 0.5, 0.5, 0.2338]], "relaxed_in": "r²SCAN", "starting_structure": "a calculated one from the Alexandria database"}, "ground_state": {"method": "r²SCAN", "program": "dft", "energy_above_hull_meV_per_atom": 38, "magnetic_order": "none"}, "notes_on_the_results": {"notes": ["The free electrons' plasma energy is 6.72 eV (7.0 across c and 6.1 along c). The plasmon is given for light polarised across c, where the crystal conducts best. That polarisation's ε₁ first rises through zero at 3.50 eV, but with an ε₂ of 6.5 that is too damped to count as a plasmon. The lowest zero that is sharp, or has little loss, is the plasmon at 11.62 eV.", "Up to 8 eV, the mean ε₂ of the transitions between bands has local peaks of 57 at 0.7 eV and 8.0 at 4.7 eV. For light polarised across c, the ε₂ of the transitions between bands is already over 1 at 0.3 eV, the lowest energy that is looked at, so no onset is given. A clear window, in which it stays under 1 just above the plasmon, is looked for only where the plasmon lies under 5 eV.", "At 633 nm, depending on the polarisation, it reflects 68% across c and 71% along c, a contrast of 3 points.", "The absorption of a small sphere of it in water has no strong, clear peak between 0.5 and 5 eV. The sphere's plasmon needs ε₁ near −3.5 and a small ε₂.", "From 6.23 eV to 6.73 eV, ε₁ is negative for one polarisation and positive for another, and that is the widest of several such stretches. But to count as hyperbolic it has to be larger in size than ε₂ in both, and no such range is 0.05 eV wide. Within that stretch it comes nearest at 6.36 eV, where ε is −0.51 + 6.4i across c and 0.37 + 5.8i along c."]}, "run_times": {"this_property": ["r²SCAN single point with independent-particle optics (8 atoms, 484 k-points, 242-point k-mesh for the optics, 128 bands, k·p interpolation between the k-points): 98 s on 4 vCPUs (AMD EPYC)."]}}